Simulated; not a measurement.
{"formula": "LiAgMnCl6", "space_group": "P-31c", "property": "band gap", "method": {"name": "HSE06, without phonons or spin–orbit coupling", "program": "dft", "known_error": "In our tests on 44 magnetic insulators of 3d metals, HSE06 missed the measured gap, mostly an edge of absorption, by 0.7 eV on average, and was usually too wide."}, "notes": ["The least direct gap is taken within one spin.", "HSE06's band edges were sought on its k-mesh, at points where the ground state's bands lie at or near their edges, and where its own levels pointed to a narrower gap. So a place that symmetry doesn't fix is usually taken from those bands, and is only rough.", "HSE06 can hold up moments and open a false gap in a compound that is really a metal, as many with one d electron or a mixed valence are.", "Coordinates of k are in the reciprocal axes of the conventional cell.", "The remaining notes are on the crystal's structure and ground state.", "r²SCAN+U can choose the wrong magnetic order, or give one to a crystal that really has none."], "caution": "The crystal's structure or ground state is in some doubt; see the notes after the results.", "structure": {"cell": {"a": 6.222, "c": 11.49}, "sites": [["Li", "2c", "1/3", "2/3", 0.25], ["Ag", "2b", 0, 0, 0], ["Mn", "2d", "2/3", "1/3", 0.25], ["Cl", "12i", 0.0239, 0.3653, 0.6333]], "relaxed_in": "r²SCAN+U (U = 1.7 eV on Mn)", "starting_structure": "a calculated one from the Alexandria database"}, "values": {"band_gap_eV": 0.94, "gap_type": "indirect", "valence_top_at": "near k = (0.58, −0.15, 0.28)", "conduction_bottom_at": "near k = (0.39, −0.2, 0.44)", "least_direct_gap_eV": 0.99, "least_direct_gap_at": "near k = (0.58, −0.15, 0.28)", "sizes_of_the_largest_moments_within_atomic_spheres_μB": {"Mn": 3.37}}, "ground_state": {"method": "r²SCAN+U", "program": "dft", "energy_above_hull_meV_per_atom": 33, "band_gap_eV": 0.23, "magnetic_order": "ferromagnetic", "kind_of_order_is_decided_in_this_method": false}, "notes_on_the_results": {"notes": ["At their nearest, the two edges' k-points lie 0.26 Å⁻¹ apart.", "Both edges belong to the majority spin.", "The remaining notes are on the crystal's structure and ground state.", "The magnetic order is undecided, since the lowest states are too close to rank with confidence.", "The gap depends on the order: in r²SCAN+U and on the same k-points, another state, with opposed spins and no net moment, has a gap that is 0.14 eV wider."]}, "run_times": {"this_property": ["HSE06 single point with band energies, 2 runs (18 atoms, 32 k-points, spin-polarised): 66 s (bands at 4 k-points) and 84 s (bands at 20 k-points) on 16 vCPUs (AMD EPYC).", "HSE06 single point with band energies (18 atoms, 32 k-points, bands at 4 k-points, spin-polarised): 1.7 min on 32 vCPUs (Intel Xeon).", "PBEsol+U single point, 6 runs (18 atoms, 12 k-points, spin-polarised): 8 to 16 s each on 4 vCPUs (Intel Xeon), summing to 74 s.", "PBEsol+U search for the lowest filling of the orbitals (18 atoms, 12 k-points, spin-polarised, light settings): 28 s on 4 vCPUs (Intel Xeon).", "Together these used 1.7 vCPU-hours."]}}